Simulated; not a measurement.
{"formula": "Rb2Mg2BiAs", "space_group": "P4mm", "property": "Bader charges", "method": {"name": "r²SCAN+rVV10, with Bader's analysis of the density", "program": "our DFT code", "known_error": "In our tests on over 100 crystals, our DFT code's and VASP's mean charges of an element differed by 0.01 e in the median, and by about 0.3 e at most, in perchlorates, where our DFT code's match a calculation with all the electrons."}, "notes": ["A Bader charge is not an oxidation state: in a salt it's usually smaller, and in an alloy it also counts how the atoms share the space.", "Our own script averages the atoms' charges, and gives any maximum of the density on a bond between two like atoms of a non-metal or metalloid to those atoms.", "The values leave out spin–orbit coupling.", "The remaining notes are on the crystal's structure and ground state.", "The ground state's two gaps alone don't show whether spin–orbit coupling has inverted the bands.", "Without spin–orbit coupling, the gap in r²SCAN+rVV10 of a compound of Pb, Bi or Po can be far wider than the real one, as it is in PbTe and Bi₂Te₃.", "With spin–orbit coupling a gap in r²SCAN+rVV10 is usually too narrow, unless the bands are inverted, so it needn't be nearer the real one than the gap without."], "structure": {"cell": {"a": 4.758, "c": 8.366}, "sites": [["Rb", "1a", 0, 0, 0], ["Rb", "1b", 0.5, 0.5, 0.2849], ["Mg", "2c", 0.5, 0, 0.6624], ["Bi", "1a", 0, 0, 0.4561], ["As", "1b", 0.5, 0.5, 0.8328]], "relaxed_in": "r²SCAN+rVV10", "starting_structure": "a calculated one from the Open Quantum Materials Database"}, "values": {"mean_charges_e": {"Rb": 0.72, "Mg": 1.54, "Bi": -2.21, "As": -2.3}, "mean_basin_volumes_Å3": {"Rb": 31.1, "Mg": 7.8, "Bi": 59.6, "As": 52.1}}, "ground_state": {"method": "r²SCAN+rVV10", "program": "our DFT code", "energy_above_hull_meV_per_atom": 25, "magnetic_order": "none"}, "run_times": {"this_property": ["Our DFT code, r²SCAN+rVV10 single point with Bader charges (6 atoms, 192 k-points): 19 s on 4 vCPUs (Intel Xeon)."]}}